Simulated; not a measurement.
{"formula": "MoS2", "space_group": "P6_3/mmc", "property": "point defect", "of": {"defect": "Nb on Mo's site"}, "method": {"name": "HSE06 supercell at one k-point, with the atoms relaxed from where r²SCAN+rVV10 left them after a search in PBEsol, and corrected for its size, with r²SCAN+rVV10's changes of energy in a larger supercell of 114 atoms", "program": "VASP 6.6.1, with our DFT code for the band gap and the permittivities, and pydefect 0.10.1 for the correction", "known_error": "Only two deep acceptors' levels were checked, which were 0.06 and 0.13 eV deeper than measured; those tests had no larger supercell and no relaxation in the hybrid."}, "notes": ["Charges from +1 to −1 were calculated, in a supercell of 54 atoms whose images lie 9.5 Å apart. There, at one mean-value k-point, away from Γ, VASP relaxed nine defect structures with PBEsol, and then, with r²SCAN+rVV10, the best at each charge that the defect held. A relaxation stops, often at its first step in the second functional, once it is predicted to gain under 4 meV more in the first or 8 meV in the second, and that gain is counted. One that runs out of steps may have up to 50 meV left. The size correction (after Kumagai and Oba) uses a static permittivity of 5.6 to 14.8 by axis.", "Where Nb has a partly filled d or f shell, its levels are less sure, since its starting structures and spins are r²SCAN's, and a hybrid too can misplace such a shell.", "Only the nearest neighbours are listed, so longer bonds may be left out."], "caution": "Some of these results are doubtful; see the notes after them.", "values": {"host_band_gap_eV": 1.35, "stable_charges": [0, -1], "transition_levels": [{"charges": "0/-1", "above_valence_band_eV": null, "below_conduction_band_eV": null}]}, "structure": {"cell": {"a": 3.176, "c": 12.514}, "sites": [["Mo", "2b", 0, 0, 0.25], ["S", "4f", "1/3", "2/3", 0.1258]], "relaxed_in": "r²SCAN+rVV10", "starting_structure": "a calculated one from the Materials Project"}, "ground_state": {"method": "r²SCAN+rVV10", "program": "our DFT code", "energy_above_hull_meV_per_atom": 5, "magnetic_order": "none"}, "notes_on_the_results": {"notes": ["The perfect crystal gains by a distortion that a defect or a carrier set off in another calculation, so it is probably unstable at 0 K, and these numbers are for the undistorted form.", "VASP then relaxed the perfect cell and three of the defect's structures in HSE06, on the same lattice but without dispersion forces. The perfect cell's atoms moved by up to 0.02 Å, which gained 0.19 eV, and the defect's structures were given the same moves beforehand. The valence-band top is the perfect cell's highest level, moved by r²SCAN's step from its k-point to the true top. The gap of 1.35 eV is HSE06's by our DFT code on r²SCAN's structure, less the 0.09 eV by which relaxing narrowed it at the cell's k-point.", "A carrier is widely spread in the hybrid. In so small a cell its exchange with itself and the size correction then make its level too deep, so that isn't settled. In our tests such acceptors came out 0.15 to 0.35 eV deeper than measured.", "With r²SCAN+rVV10, VASP also relaxed the states that are stable or nearly so in a larger supercell, of 114 atoms whose images lie 13.8 Å apart, and corrected them likewise. That changed their energies by −0.04 eV at +1, −0.05 eV at 0 and −0.07 eV at −1. HSE06 wasn't run in that cell, and its energies at those charges are given the same changes.", "As the Fermi level rises through the gap, the defect's charge goes from 0 to −1. (0/−1) isn't settled, and came out 0.18 eV above the valence-band top and 1.17 eV below the conduction-band bottom. No positive state was found to be stable in the gap (though the crossing (+1/0) lies only 0.11 eV inside the valence band).", "Counting from the valence-band top, the study from r²SCAN+rVV10's energies, in HSE06's gap of 1.44 eV on r²SCAN's structure, has (0/−1) shallow, about 0.091 eV from the valence-band top by a hydrogen-like model.", "At a charge of 0, with one unpaired electron and 72% of the atoms' spin on seven Mo and one Nb, it has 6 S at 2.43 Å, where Mo had 6 S at 2.39 Å. At a charge of −1, it has 6 S at 2.44 Å, where Mo had 6 S at 2.39 Å.", "The defect's own relaxation in HSE06 gained 0.00 eV at +1, 0.00 eV at 0 and 0.00 eV at −1. At a charge of 0 a carrier has a wide orbital, which in so small a cell gains up to 0.13 eV too much by exchange with itself, so it may be bound that much less.", "The following capture's numbers are only for information, and aren't settled, since its level isn't. At a charge of 0 the defect can capture an electron from the conduction-band bottom, which frees 1.17 eV. The atoms then move, by 0.9 amu^½ Å in mass-weighted distance, and give 0.01 eV to phonons, so the emission peaks at 1.15 eV. They relax too little within the cell for the phonons' energy to be told from noise, but by a classical estimate the band is 0.07 eV wide at half its height at 300 K. As it came, that energy is 44 meV, for a Huang–Rhys factor of 0.3, which is only for information. The two states' parabolas cross 22.4 eV up, which is the classical barrier to capture without light. Any error in HSE06's gap passes into these energies.", "The remaining notes are on the crystal's structure and ground state.", "The crystal lies 5 meV per atom above another structure of this formula, a measured one (COD 1531960) in space group P6_3/mmc too but with its atoms arranged differently.", "At its size, the gap in r²SCAN+rVV10 is typically 20 to 40% too narrow, by our tests, and can be under half the real one."]}, "run_times": {"this_property": ["Our DFT code, r²SCAN single point, 2 runs (6 atoms): 3 s (98 k-points) and 3 s (432 k-points) on 4 vCPUs.", "Our DFT code, r²SCAN single point with band energies, 4 runs (6 atoms): from 3 s (98 k-points, bands at 6 k-points) to 6 s (243 k-points, bands at 4 k-points) on 4 vCPUs, summing to 18 s.", "Our DFT code, HSE06 single point with band energies (6 atoms, 243 k-points, bands at 3 k-points): 27 s on 16 vCPUs (AMD EPYC).", "Our DFT code, r²SCAN DFPT Γ-point phonons, permittivity and Born charges with their ground state (6 atoms, 243 k-points, 243-point k-mesh for the density and further k-points of its own for the field's response): 13 s on 16 vCPUs (AMD EPYC).", "pydefect, finite-size charge corrections, 15 runs: 2 to 3 s each on 4 vCPUs, summing to 32 s.", "Its runs, timed or not, include those on the perfect crystal, and the semilocal search for the defect's structures."]}}